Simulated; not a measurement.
{"formula": "Ni4ZnSn", "space_group": "C2/m", "property": "Bader charges", "method": {"name": "r²SCAN, with Bader's analysis of the density", "program": "our DFT code", "known_error": "In our tests on over 100 crystals, our DFT code's and VASP's mean charges of an element differed by 0.01 e in the median, and by about 0.3 e at most, in perchlorates, where our DFT code's match a calculation with all the electrons."}, "notes": ["A Bader charge is not an oxidation state: in a salt it's usually smaller, and in an alloy it also counts how the atoms share the space.", "Our own script averages the atoms' charges, and gives any maximum of the density on a bond between two like atoms of a non-metal or metalloid to those atoms.", "Electrons between the atoms, as in an electride, count as an atom's unless the density has a maximum there.", "The values leave out spin–orbit coupling."], "values": {"mean_charges_e": {"Ni": -0.17, "Zn": 0.25, "Sn": 0.45}, "mean_basin_volumes_Å3": {"Ni": 11.9, "Zn": 11.2, "Sn": 15.4}}, "structure": {"cell": {"a": 8.24, "b": 3.512, "c": 5.416, "beta": 109.03}, "sites": [["Ni", "4i", 0.3293, 0, 0.1537], ["Ni", "4i", 0.3339, 0, 0.6804], ["Zn", "2a", 0, 0, 0], ["Sn", "2c", 0, 0, 0.5]], "relaxed_in": "r²SCAN", "starting_structure": "a calculated one from the Alexandria database"}, "ground_state": {"method": "r²SCAN", "program": "our DFT code", "energy_above_hull_meV_per_atom": 104, "magnetic_order": "none"}, "run_times": {"this_property": ["Our DFT code, r²SCAN single point with Bader charges (6 atoms, 1,280 k-points): 58 s on 4 vCPUs (Intel Xeon)."]}}